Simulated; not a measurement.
{"material": "amorphous Zr₀.₆Si₀.₄O₂ on GaN", "family": "amorphous insulators on GaN and silicon carbide", "design": {"channel": "GaN", "host": "Zr", "guest": "Si", "share": 0.4, "nitrogen": 0}, "what": "one cell of amorphous Zr₀.₆Si₀.₄O₂", "formula": "Zr21O70Si14", "method": "Quenched from the melt with the learned potential PET-MAD, which also gave the vibrations, and relaxed with its cell in r²SCAN (our DFT code). The gap with vibrations is from one snapshot, so its difference from the gap at rest is noisy. A gap is at Γ. It passes over one filled level for every 20 anions, and up to as many empty ones that are spread over fewer than ten atoms. The optical permittivity is from r²SCAN in VASP.", "check_against_measurements": {"summary": "Barriers for holes were compared with 18 photoemission values from three groups, mostly of simple oxides on GaN. A change of insulator within one group's values was 0.63 eV off, against 1.03 eV for predicting no change, but among the metal oxides alone it was hardly better than predicting no change. Barriers for electrons failed the same check (1.6 eV off, no better than no change), and oxynitrides, the interface's own dipole and the other properties are unchecked.", "properties": {"barrier for holes": {"bar": "missed, with an error in a change of 0.63 eV, where 0.5 was allowed and predicting no change gives 1.03", "least_change_taken_as_resolved": "0.65 eV"}}, "failed": {"barrier for electrons": "an error in a change of 1.63 eV, against a bar of 0.50 and 1.60 for predicting no change"}}, "caveats": ["The hybrid's gaps of these glasses can miss those of real films by about 2 eV either way. Silica's is 9.9 eV against a measured 8.9 (Afanas'ev and Stesmans, 2000), and MgO's barriers on GaN are 2.3 eV for holes and 0.1 for electrons, against a measured 1.2 and 2.8 (Supardan and colleagues, 2019)."], "caution": "Some of these results are doubtful; see the notes after them.", "quench_ps": 13.8, "partly_crystallised": false, "density_g_cm3": 3.832, "optical_permittivity_zz": 3.357, "gap_ev": {"r2scan": 4.494, "hse06": 5.63, "dielectric_dependent_pbe0": 6.881, "dielectric_dependent_pbe0_with_vibrations": 6.542}, "cations": {"Si": {"anions_around": 4.071, "median_bond_angstrom": 1.628}, "Zr": {"anions_around": 6.19, "median_bond_angstrom": 2.115}}, "largest_force_left_ev_angstrom": 0.05, "structure_from_learned_potential": {"lattice_angstrom": [[11.449, 0.0, 0.0], [0.0, 11.449, 0.0], [0.0, 0.0, 11.449]], "sites_fractional": [["Zr", 0.0794, 0.3147, 0.9277], ["O", 0.2223, 0.1954, 0.2769], ["Zr", 0.3945, 0.5854, 0.7909], ["Zr", 0.5573, 0.7151, 0.5865], ["Si", 0.2684, 0.8573, 0.9573], ["O", 0.4558, 0.3186, 0.4621], ["O", 0.4258, 0.6374, 0.1423], ["Zr", 0.9745, 0.9215, 0.8971], ["Zr", 0.1401, 0.2021, 0.439], ["O", 0.6534, 0.1965, 0.314], ["Zr", 0.4501, 0.2808, 0.6353], ["O", 0.6032, 0.4915, 0.2606], ["O", 0.4256, 0.4067, 0.7905], ["O", 0.8451, 0.0612, 0.289], ["O", 0.2718, 0.5984, 0.3762], ["O", 0.5445, 0.9104, 0.9594], ["O", 0.7933, 0.5429, 0.0943], ["Si", 0.147, 0.4703, 0.6814], ["O", 0.2588, 0.2971, 0.0425], ["O", 0.2272, 0.5773, 0.7324], ["O", 0.4062, 0.7528, 0.4716], ["Zr", 0.6508, 0.8131, 0.8461], ["O", 0.6986, 0.7137, 0.1988], ["Si", 0.0624, 0.5817, 0.0867], ["Si", 0.3351, 0.9038, 0.7104], ["O", 0.5947, 0.8899, 0.4761], ["Zr", 0.6487, 0.9922, 0.6047], ["O", 0.2494, 0.999, 0.6551], ["O", 0.5564, 0.4218, 0.0197], ["O", 0.9725, 0.6974, 0.0764], ["O", 0.6839, 0.8277, 0.6733], ["O", 0.3483, 0.5085, 0.9631], ["O", 0.9893, 0.0925, 0.4493], ["O", 0.9226, 0.0212, 0.0252], ["Si", 0.9008, 0.4412, 0.7365], ["O", 0.0609, 0.2033, 0.619], ["O", 0.8175, 0.9874, 0.5123], ["Zr", 0.8482, 0.6266, 0.951], ["Si", 0.6905, 0.4494, 0.5949], ["O", 0.1491, 0.7727, 0.5164], ["O", 0.8278, 0.8448, 0.3321], ["O", 0.5315, 0.7012, 0.7799], ["Si", 0.9014, 0.9757, 0.3884], ["Si", 0.7272, 0.109, 0.2323], ["O", 0.0374, 0.5076, 0.9707], ["Zr", 0.4282, 0.3287, 0.9506], ["O", 0.4557, 0.1246, 0.0089], ["O", 0.947, 0.335, 0.8139], ["Si", 0.3236, 0.6186, 0.046], ["O", 0.2754, 0.2276, 0.563], ["O", 0.0125, 0.524, 0.2058], ["O", 0.3254, 0.7229, 0.944], ["O", 0.2185, 0.8206, 0.2994], ["Zr", 0.1245, 0.4972, 0.3492], ["Zr", 0.4788, 0.9757, 0.103], ["O", 0.1302, 0.8546, 0.9353], ["O", 0.1774, 0.3564, 0.7609], ["O", 0.4202, 0.2938, 0.1998], ["O", 0.9683, 0.9877, 0.7393], ["O", 0.013, 0.5122, 0.6887], ["Zr", 0.2721, 0.6534, 0.5552], ["O", 0.6702, 0.6714, 0.9563], ["O", 0.1806, 0.4889, 0.543], ["O", 0.4333, 0.5804, 0.6165], ["Zr", 0.4869, 0.0648, 0.838], ["Si", 0.8732, 0.1548, 0.0257], ["O", 0.8217, 0.4048, 0.6247], ["O", 0.0263, 0.9102, 0.3663], ["O", 0.5995, 0.3657, 0.6548], ["O", 0.5326, 0.1263, 0.6334], ["O", 0.6107, 0.67, 0.4065], ["Zr", 0.8791, 0.6765, 0.2419], ["O", 0.3174, 0.9095, 0.0774], ["Si", 0.1069, 0.7985, 0.3855], ["Si", 0.714, 0.1528, 0.8076], ["O", 0.6643, 0.4336, 0.4524], ["Si", 0.2759, 0.2944, 0.1889], ["O", 0.6765, 0.5884, 0.6115], ["Zr", 0.6483, 0.839, 0.3137], ["O", 0.8411, 0.8021, 0.886], ["O", 0.1961, 0.627, 0.1058], ["O", 0.3265, 0.9391, 0.8541], ["Zr", 0.3628, 0.7335, 0.3037], ["O", 0.8249, 0.5301, 0.8153], ["O", 0.2275, 0.4187, 0.2362], ["Zr", 0.2019, 0.161, 0.7192], ["O", 0.7617, 0.1717, 0.1114], ["O", 0.3687, 0.1918, 0.794], ["O", 0.0328, 0.6828, 0.3455], ["O", 0.1173, 0.1551, 0.8711], ["O", 0.8196, 0.1677, 0.8947], ["O", 0.6406, 0.9972, 0.2049], ["O", 0.3153, 0.7682, 0.6952], ["Si", 0.6775, 0.5497, 0.3699], ["O", 0.4828, 0.8528, 0.2409], ["O", 0.4768, 0.9289, 0.7016], ["Zr", 0.9241, 0.1009, 0.6181], ["O", 0.595, 0.2156, 0.8494], ["O", 0.7623, 0.1549, 0.6729], ["O", 0.8148, 0.5652, 0.3536], ["Zr", 0.5403, 0.3267, 0.3226], ["O", 0.0638, 0.3441, 0.4042], ["O", 0.6686, 0.0123, 0.8041], ["Zr", 0.6188, 0.5675, 0.0932], ["O", 0.9724, 0.2496, 0.0484]]}, "structure_after_r2scan": {"lattice_angstrom": [[11.531, 0.33, -0.029], [0.33, 11.246, 0.037], [-0.029, 0.037, 11.467]], "sites_fractional": [["Zr", 0.0813, 0.3082, 0.935], ["O", 0.226, 0.1933, 0.2768], ["Zr", 0.3925, 0.5917, 0.7949], ["Zr", 0.5568, 0.7125, 0.5886], ["Si", 0.266, 0.8659, 0.958], ["O", 0.4524, 0.3328, 0.4621], ["O", 0.4186, 0.6345, 0.1482], ["Zr", 0.9662, 0.912, 0.8954], ["Zr", 0.1435, 0.1982, 0.4391], ["O", 0.6462, 0.1949, 0.3145], ["Zr", 0.4495, 0.2872, 0.6341], ["O", 0.609, 0.4914, 0.2601], ["O", 0.4253, 0.4082, 0.7895], ["O", 0.8408, 0.0624, 0.2867], ["O", 0.281, 0.5998, 0.3815], ["O", 0.5408, 0.9098, 0.9585], ["O", 0.7914, 0.5115, 0.0785], ["Si", 0.1478, 0.4753, 0.6825], ["O", 0.2531, 0.2974, 0.0451], ["O", 0.2235, 0.5826, 0.7331], ["O", 0.4077, 0.7579, 0.4775], ["Zr", 0.6496, 0.8085, 0.8452], ["O", 0.7119, 0.7087, 0.1994], ["Si", 0.0601, 0.5838, 0.0896], ["Si", 0.3362, 0.9051, 0.7116], ["O", 0.5978, 0.8963, 0.4717], ["Zr", 0.6538, 0.9906, 0.6021], ["O", 0.2508, 0.0009, 0.6476], ["O", 0.5554, 0.415, 0.0205], ["O", 0.9609, 0.6988, 0.0816], ["O", 0.6818, 0.8214, 0.6713], ["O", 0.3474, 0.5088, 0.9648], ["O", 0.9865, 0.0931, 0.4503], ["O", 0.9119, 0.0188, 0.019], ["Si", 0.9042, 0.4393, 0.733], ["O", 0.0606, 0.2017, 0.6176], ["O", 0.8205, 0.9903, 0.5144], ["Zr", 0.8488, 0.6154, 0.953], ["Si", 0.6937, 0.4387, 0.5928], ["O", 0.1553, 0.7874, 0.5167], ["O", 0.8271, 0.8438, 0.34], ["O", 0.5331, 0.6958, 0.7825], ["Si", 0.9011, 0.9805, 0.3898], ["Si", 0.7214, 0.1096, 0.2275], ["O", 0.033, 0.509, 0.9744], ["Zr", 0.4299, 0.3264, 0.9498], ["O", 0.452, 0.1293, 0.0055], ["O", 0.954, 0.3331, 0.8145], ["Si", 0.3203, 0.6199, 0.0495], ["O", 0.2742, 0.2304, 0.5584], ["O", 0.0173, 0.527, 0.2107], ["O", 0.3264, 0.7271, 0.9482], ["O", 0.2219, 0.8213, 0.2966], ["Zr", 0.1338, 0.5005, 0.3556], ["Zr", 0.4746, 0.9784, 0.1024], ["O", 0.1291, 0.8588, 0.9369], ["O", 0.1787, 0.3584, 0.7624], ["O", 0.4208, 0.288, 0.1977], ["O", 0.9614, 0.9894, 0.7426], ["O", 0.0106, 0.5121, 0.6823], ["Zr", 0.2754, 0.6561, 0.5578], ["O", 0.6705, 0.6706, 0.9622], ["O", 0.1852, 0.4932, 0.5452], ["O", 0.4348, 0.5792, 0.6206], ["Zr", 0.4859, 0.0632, 0.8362], ["Si", 0.865, 0.1585, 0.0223], ["O", 0.8266, 0.3922, 0.6252], ["O", 0.0232, 0.9112, 0.3522], ["O", 0.603, 0.3587, 0.6523], ["O", 0.5307, 0.1252, 0.6314], ["O", 0.6107, 0.6689, 0.4042], ["Zr", 0.8858, 0.6819, 0.2555], ["O", 0.315, 0.9199, 0.0762], ["Si", 0.1129, 0.803, 0.384], ["Si", 0.7074, 0.1537, 0.8062], ["O", 0.6717, 0.4258, 0.45], ["Si", 0.2773, 0.2927, 0.1893], ["O", 0.6772, 0.5805, 0.6091], ["Zr", 0.6491, 0.8378, 0.3117], ["O", 0.837, 0.7951, 0.8834], ["O", 0.1899, 0.6306, 0.1008], ["O", 0.3222, 0.9446, 0.8529], ["Zr", 0.3703, 0.7333, 0.308], ["O", 0.8249, 0.5331, 0.8083], ["O", 0.2341, 0.422, 0.2386], ["Zr", 0.2037, 0.166, 0.7173], ["O", 0.7546, 0.1776, 0.1093], ["O", 0.3674, 0.1939, 0.7888], ["O", 0.0435, 0.6827, 0.3551], ["O", 0.1268, 0.1519, 0.8718], ["O", 0.8097, 0.18, 0.8924], ["O", 0.6402, 0.9973, 0.1989], ["O", 0.3173, 0.7673, 0.7021], ["Si", 0.6843, 0.5453, 0.3693], ["O", 0.4839, 0.8538, 0.2409], ["O", 0.4764, 0.9253, 0.7052], ["Zr", 0.9221, 0.1077, 0.6184], ["O", 0.5849, 0.2163, 0.8478], ["O", 0.7559, 0.1536, 0.6727], ["O", 0.8204, 0.5612, 0.3566], ["Zr", 0.5347, 0.3325, 0.3216], ["O", 0.0702, 0.3487, 0.4068], ["O", 0.6688, 0.0108, 0.8055], ["Zr", 0.6266, 0.5544, 0.0894], ["O", 0.9668, 0.2458, 0.0463]]}, "notes_on_the_results": {"known_limit": "Against 12 measured cases on GaN and SiC, ten of this method's conduction edges were within about 0.8 eV, as often high as low. MgO's was about 3 eV too low, and that of an oxide of Al and Ti 1.5 eV too high. So a change in the barrier for electrons between insulators was no better than predicting none. "}, "run_times": ["r²SCAN and HSE06 on the channel's crystal in our DFT code (4 atoms): 11 s on 16 vCPUs (Intel Xeon).", "melt, quench and vibrations of the glass with PET-MAD, 6 runs (105 atoms): 1,181 to 1,304 s each on 4 vCPUs (Intel Xeon).", "r²SCAN relaxation of the glass in our DFT code, 6 runs (105 atoms): 92 to 478 s each on 16 vCPUs (AMD EPYC, Intel Xeon).", "levels of the glass in our DFT code, once with HSE06 and twice with dielectric-dependent PBE0, 6 runs (105 atoms): 206 to 408 s each on 16 vCPUs (AMD EPYC, Intel Xeon).", "melt and quench of the insulator on the channel with PET-MAD, 10 runs (288 atoms): 1,072 to 1,802 s each on 16 vCPUs (AMD EPYC).", "r²SCAN relaxation of the stack in our DFT code, 10 runs (378 atoms): 328 to 845 s each on 16 vCPUs (AMD EPYC, Intel Xeon)."]}